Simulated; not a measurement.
{"formula": "MgZnS2", "space_group": "Cm", "property": "Seebeck coefficient against doping and temperature", "of": {"carriers": "electrons"}, "method": {"name": "Boltzmann equation at a constant relaxation time, on HSE06's bands with spin–orbit coupling, as our own script fitted them to its levels and r²SCAN's", "program": "The DFT code and BoltzTraP2 26.3.1", "known_error": "In our only tests with gaps over 1 eV in r²SCAN, on three oxides and TiCoSb, whose gaps reach 2.2 eV, it fell short of all 14 measured coefficients, typically by a third."}, "notes": ["BoltzTraP2 interpolated the bands from 430 k-points that symmetry leaves distinct, and misses further points near the edges by about 1 meV.", "Each mass is that of one parabolic band with as many electrons and the same conductivity or Seebeck coefficient.", "The values without an axis are for grains of all orientations side by side. In so low a symmetry the axes are the conductivity's principal ones, which are found anew at each doping and temperature.", "While one sign of carrier conducts, the coefficient depends on how the relaxation time changes with energy, and not on its length. The second set of values has scattering in proportion to the density of states, which in doped crystals missed measurements by more, nearly always falling short, and sometimes had the wrong sign.", "The highest power factor is sought among the dopings of 10¹⁷ to 10²¹ per cm³ that give the coefficient the carriers' own sign, and leave the Fermi level within 0.5 eV of the gap.", "Doping only moves the Fermi level in the static crystal's bands, which is crude at 10²¹ per cm³. Phonon drag and polarons are left out, and whether the crystal can be so doped or so heated isn't calculated.", "The remaining notes are on the crystal's structure and ground state.", "The gap in r²SCAN is typically 20 to 30% too narrow, by our tests."], "caution": "Some of these results are doubtful; see the notes after them.", "structure": {"cell": {"a": 12.955, "b": 3.899, "c": 6.781, "beta": 99.9}, "sites": [["Mg", "2a", 0, 0, 0], ["Mg", "2a", 0.2462, 0, 0.7398], ["Zn", "2a", 0.4947, 0, 0.4924], ["Zn", "2a", 0.7485, 0, 0.249], ["S", "2a", 0.1913, 0, 0.0678], ["S", "2a", 0.4372, 0, 0.8008], ["S", "2a", 0.6784, 0, 0.5451], ["S", "2a", 0.9322, 0, 0.3161]], "relaxed_in": "r²SCAN", "starting_structure": "a calculated one from the Alexandria database"}, "values": {"net_doping_per_cm3": [1e+18, 1e+19, 1e+20, 1e+21], "seebeck_coefficient_microvolt_per_K": {"300 K": [-309, -132, -35, null], "600 K": [-399, -209, -69, null], "900 K": [-454, -260, -101, null]}, "seebeck_coefficient_with_scattering_by_density_of_states_microvolt_per_K": {"300 K": [-260, -95, -17, null], "600 K": [-348, -162, -36, null], "900 K": [-399, -208, -55, null]}, "seebeck_coefficient_by_axis_microvolt_per_K": {"best conducting": {"300 K": [-309, -133, -35, null], "600 K": [-400, -210, -70, null], "900 K": [-455, -261, -103, null]}, "second": {"300 K": [-309, -132, -35, null], "600 K": [-399, -209, -69, null], "900 K": [-454, -260, -101, null]}, "third": {"300 K": [-309, -132, -34, null], "600 K": [-398, -208, -68, null], "900 K": [-452, -259, -99, null]}}, "conductivity_over_relaxation_time_1e18_per_ohm_m_s": {"300 K": [0.12, 1.1, 9.8, null], "600 K": [0.11, 1.1, 9.7, null], "900 K": [0.11, 1.0, 9.4, null]}, "conductivity_over_relaxation_time_by_axis_1e18_per_ohm_m_s": {"best conducting": {"300 K": [0.12, 1.2, 11, null], "600 K": [0.12, 1.2, 11, null], "900 K": [0.11, 1.1, 10, null]}, "second": {"300 K": [0.11, 1.1, 9.7, null], "600 K": [0.11, 1.1, 9.5, null], "900 K": [0.1, 1.0, 9.3, null]}, "third": {"300 K": [0.11, 1.1, 9.2, null], "600 K": [0.1, 1.0, 9.0, null], "900 K": [0.1, 0.98, 8.7, null]}}, "fermi_level_above_the_conduction_band_bottom_eV": {"300 K": [-0.02, 0.06, 0.3, null], "600 K": [-0.11, 0.03, 0.29, null], "900 K": [-0.21, -0.02, 0.28, null]}, "conductivity_mass_in_electron_masses": {"300 K": [0.24, 0.25, 0.29, null], "600 K": [0.25, 0.26, 0.29, null], "900 K": [0.27, 0.27, 0.3, null]}, "seebeck_mass_in_electron_masses": {"300 K": [0.24, 0.24, 0.25, null], "600 K": [0.24, 0.24, 0.25, null], "900 K": [0.24, 0.25, 0.26, null]}, "highest_power_factor_over_relaxation_time_1e10_W_per_m_K2_s": {"300 K": 2.0, "600 K": 5.5, "900 K": 9.9}, "doping_at_that_power_factor_per_cm3": {"300 K": 1e+19, "600 K": 3e+19, "900 K": 6e+19}, "seebeck_coefficient_at_that_power_factor_microvolt_per_K": {"300 K": -130, "600 K": -135, "900 K": -131}, "gap_of_these_bands_eV": 3.84}, "ground_state": {"method": "r²SCAN", "program": "dft", "energy_above_hull_meV_per_atom": 28, "magnetic_order": "none"}, "notes_on_the_results": {"notes": ["The bands are r²SCAN's, corrected by a fit to HSE06's own levels at 56 k-points. Near the edges the fit misses a point that is left out of it by about 2 meV, on average.", "The bands have a gap of 3.84 eV, against a gap of 3.28 eV in r²SCAN with spin–orbit coupling.", "Within 0.3 eV of their bottom, the conduction bands have minima at Γ (one valley).", "A null Seebeck coefficient at one doping is where the Fermi level would lie over 0.5 eV beyond the gap, which wasn't calculated."]}, "run_times": {"this_property": ["r²SCAN+SOC single point with band energies, 6 runs (8 atoms, 60 k-points): from 6 s (bands at 13 k-points) to 32 s (bands at 95 k-points) on 16 vCPUs, summing to 1.8 min.", "Gaussian-process model of a hybrid's correction to the bands, 3 runs: 2 to 4 s each on 4 vCPUs (AMD EPYC), summing to 9 s.", "HSE06+SOC single point with band energies, 2 runs (8 atoms, 36 k-points, light settings): 74 s (bands at 19 k-points) and 83 s (bands at 24 k-points) on 16 vCPUs (AMD EPYC).", "BoltzTraP2, band interpolation and Boltzmann transport (8 atoms, 16 bands, 430 irreducible k-points): 10 s on 4 vCPUs (AMD EPYC).", "BoltzTraP2, band interpolation and search for valleys (8 atoms, 16 bands, 430 irreducible k-points): 6 s on 4 vCPUs (AMD EPYC).", "Together these used 72 vCPU-minutes."]}}